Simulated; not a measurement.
{"conductor": "MoP (WC type)", "space_group": "P-6m2 (187)", "shape": "a free-standing (10-10) film whose faces are the two unlike sides of one cut, with the upper ending in P", "atoms_in_the_bare_cut's_repeat": "Mo6P6", "nominal_thickness_nm_at_r²SCAN's_lattice": 1.68, "series": ["The (10-10) films of MoP (WC type) whose faces are the two unlike sides of one cut, with the upper ending in P", "Conductors' bare films of about 1.8 nm in thickness"], "about": "The ballistic conductance counts the channels that are open along the current, with the atoms at rest. It's the most that this perfect periodic structure could pass, with ideal contacts, and isn't a resistivity: a real line conducts far less once it's longer than a mean free path, and roughness can scatter its surface's states most.", "method": "Plane-wave PAW DFT in VASP, in r²SCAN, PBEsol, RPBE and PBEsol+SOC, at 450 eV, with the datasets P and Mo_pv, about 15 Å of vacuum and no dipole correction. The structure is r²SCAN's, and in PBEsol and RPBE it's scaled evenly to that method's own bulk volume, without being relaxed again. PBEsol+SOC adds spin–orbit coupling to PBEsol's converged potential, without further self-consistency. The self-consistent run, which gives the work function, has a Gaussian smearing of 0.06 eV, and k-points that span 60 Å or more. In its fixed potential we took the bands and their slopes at 1802 k-points in r²SCAN, on a mesh that is 3 times as fine near the Fermi level. Our own script then continued each level linearly across its cell of that mesh, found the chemical potential at 300 K, and averaged the number of open channels over the electrons' energies. The bulk's values are calculated likewise, along the same direction. The nominal thickness is that of a layer that holds the conductor's atoms at the bulk's mean volume for an atom. The excess energy is at 0 K, over as much of the bulk crystal as its atoms make. 1 fΩ m² is 10⁻¹⁵ Ω m², and one quantum is 77.5 µS.", "structure_found_by": "It's a flat cut through the crystal. It keeps r²SCAN's bulk lattice along its plane, in the shortest repeat. PBEsol relaxed all its atoms, both as cut and from a shaken start with no symmetry. The shaken one ended no lower, to within 5 meV, so r²SCAN then relaxed the other. Longer repeats and other packings weren't searched, so it needn't be the lowest form, and a real film might reconstruct or break up. r²SCAN's relaxation has 0.1 eV of smearing, and k-points that span 40 Å or more. With those it also tried a start with parallel moments and one with mixed signs. No moment of 0.1 μB stayed that lowers the cell by 3 meV, so the final runs start with no spin.", "tests": "Our sums gave free electrons' exact conductance within 1% in one, two and three dimensions, but they can miscount at a node or a small gap, usually upwards, unless the mesh there is very fine. Several metals' bulk conductances are within about 1% of those that a second code, our DFT code, gave by another method, and CoSi's and CuAl2's within 3%. A finer mesh moved most tested bulks' by at most about 1%. In seven films, of Cu, Ru, Mo, NiAl, MoP, CoSi and NbAs, a cutoff of 600 eV, 5 Å more vacuum, denser k-points or a finer mesh for the bands moved r²SCAN's conductance by at most 1.1%, its excess energy by 0.4% and its work function by 0.03 eV (0.7%). ", "lab_check": "The conductance hasn't been checked against measurements. The work functions missed our check, on 24 clean faces of ten elements, in films of 1.5 nm or more, against Derry, Kern and Worth's recommended values (as arXiv:1902.07811 quotes them). On average r²SCAN's were 0.28 eV (5.9%) off, PBEsol's 0.20 eV (4.2%) and RPBE's 0.41 eV (8.7%), mostly too low, where our mark was 5%. Their changes between faces were 38 to 43% off, against a mark of 35%, though about 89% had the right sign.", "results": {"r²SCAN": {"ballistic_conductance_along": {"[0001]": {"in_quanta_of_2e2_over_h_per_nm_of_width": 11.5, "per_area_of_the_cross_section_per_fOhm_m2": 0.531, "the_bulk's_per_fOhm_m2": 0.734, "over_the_bulk's": 0.723, "quanta_with_the_chemical_potential_shifted_by_eV": {"-0.2": 12.1, "-0.1": 12.1, "+0.1": 10.8, "+0.2": 10.8}, "conductivity_over_the_bulk's_if_all_states_had_one_lifetime": 0.456}, "[1-210]": {"in_quanta_of_2e2_over_h_per_nm_of_width": 11.4, "per_area_of_the_cross_section_per_fOhm_m2": 0.525, "the_bulk's_per_fOhm_m2": 0.6, "over_the_bulk's": 0.875, "quanta_with_the_chemical_potential_shifted_by_eV": {"-0.2": 11.5, "-0.1": 11.7, "+0.1": 11.4, "+0.2": 10.9}, "conductivity_over_the_bulk's_if_all_states_had_one_lifetime": 0.644}}, "density_of_states_at_the_chemical_potential_per_eV_and_atom_of_the_conductor": 0.493, "the_bulk's_density_of_states": 0.369, "mean_of_the_two_faces'_work_functions_eV": 4.75, "excess_energy_eV_per_atom": 0.244, "excess_energy_per_nominal_surface_J_m2": 2.28}, "PBEsol": {"lengths_scaled_by": 0.993, "ballistic_conductance_along": {"[0001]": {"in_quanta_of_2e2_over_h_per_nm_of_width": 11.8, "per_area_of_the_cross_section_per_fOhm_m2": 0.549, "the_bulk's_per_fOhm_m2": 0.758, "over_the_bulk's": 0.724, "quanta_with_the_chemical_potential_shifted_by_eV": {"-0.2": 12.4, "-0.1": 12.7, "+0.1": 11.2, "+0.2": 11.0}, "conductivity_over_the_bulk's_if_all_states_had_one_lifetime": 0.449}, "[1-210]": {"in_quanta_of_2e2_over_h_per_nm_of_width": 11.7, "per_area_of_the_cross_section_per_fOhm_m2": 0.544, "the_bulk's_per_fOhm_m2": 0.628, "over_the_bulk's": 0.867, "quanta_with_the_chemical_potential_shifted_by_eV": {"-0.2": 12.2, "-0.1": 12.4, "+0.1": 11.9, "+0.2": 11.3}, "conductivity_over_the_bulk's_if_all_states_had_one_lifetime": 0.623}}, "density_of_states_at_the_chemical_potential_per_eV_and_atom_of_the_conductor": 0.518, "the_bulk's_density_of_states": 0.384, "mean_of_the_two_faces'_work_functions_eV": 4.86, "excess_energy_eV_per_atom": 0.256, "excess_energy_per_nominal_surface_J_m2": 2.43}, "RPBE": {"lengths_scaled_by": 1.0061, "ballistic_conductance_along": {"[0001]": {"in_quanta_of_2e2_over_h_per_nm_of_width": 11.5, "per_area_of_the_cross_section_per_fOhm_m2": 0.527, "the_bulk's_per_fOhm_m2": 0.737, "over_the_bulk's": 0.715, "quanta_with_the_chemical_potential_shifted_by_eV": {"-0.2": 12.0, "-0.1": 12.3, "+0.1": 10.8, "+0.2": 10.7}, "conductivity_over_the_bulk's_if_all_states_had_one_lifetime": 0.445}, "[1-210]": {"in_quanta_of_2e2_over_h_per_nm_of_width": 11.5, "per_area_of_the_cross_section_per_fOhm_m2": 0.527, "the_bulk's_per_fOhm_m2": 0.604, "over_the_bulk's": 0.872, "quanta_with_the_chemical_potential_shifted_by_eV": {"-0.2": 11.8, "-0.1": 11.9, "+0.1": 11.5, "+0.2": 10.9}, "conductivity_over_the_bulk's_if_all_states_had_one_lifetime": 0.628}}, "density_of_states_at_the_chemical_potential_per_eV_and_atom_of_the_conductor": 0.553, "the_bulk's_density_of_states": 0.408, "mean_of_the_two_faces'_work_functions_eV": 4.63, "excess_energy_eV_per_atom": 0.209, "excess_energy_per_nominal_surface_J_m2": 1.93}, "PBEsol+SOC": {"lengths_scaled_by": 0.993, "ballistic_conductance_along": {"[0001]": {"in_quanta_of_2e2_over_h_per_nm_of_width": 11.8, "per_area_of_the_cross_section_per_fOhm_m2": 0.547, "the_bulk's_per_fOhm_m2": 0.757, "over_the_bulk's": 0.723, "quanta_with_the_chemical_potential_shifted_by_eV": {"-0.2": 12.3, "-0.1": 12.6, "+0.1": 11.2, "+0.2": 10.9}, "conductivity_over_the_bulk's_if_all_states_had_one_lifetime": 0.445}, "[1-210]": {"in_quanta_of_2e2_over_h_per_nm_of_width": 11.6, "per_area_of_the_cross_section_per_fOhm_m2": 0.54, "the_bulk's_per_fOhm_m2": 0.627, "over_the_bulk's": 0.86, "quanta_with_the_chemical_potential_shifted_by_eV": {"-0.2": 12.1, "-0.1": 12.2, "+0.1": 11.7, "+0.2": 11.2}, "conductivity_over_the_bulk's_if_all_states_had_one_lifetime": 0.614}}, "density_of_states_at_the_chemical_potential_per_eV_and_atom_of_the_conductor": 0.522, "the_bulk's_density_of_states": 0.385}}, "agreement_on_the_conductance_per_area": {"[0001]": {"range_across_methods_as_percent_of_their_mean": 4, "it_is": "below the bulk's in every method"}, "[1-210]": {"range_across_methods_as_percent_of_their_mean": 4, "it_is": "below the bulk's in every method"}}, "inside_the_film": {"about": "In r²SCAN. The shares of the conductance along [0001] weigh each state by its projections on the atoms' spheres, which favour d orbitals.", "layers": 12, "spacings_of_the_top_layers_in_the_bulk_and_here_A": [[0.934, 1.033], [1.868, 1.82], [0.934, 0.929]], "percent_of_the_conductance_by_layer_from_the_top": [["P", 3.9], ["Mo", 24.5], ["P", 1.3], ["Mo", 13.2], ["P", 1.2], ["Mo", 12.5], ["P", 1.1], ["Mo", 13.1], ["P", 0.8], ["Mo", 7.6], ["P", 1.0], ["Mo", 19.7]]}, "structure_in_r²SCAN": {"repeat_A": [[3.1801, 0.0, 0.0], [0.0, 3.2359, 0.0]], "currents'_directions": {"[0001]": [1.0, 0.0, 0.0], "[1-210]": [0.0, -1.0, 0.0]}, "atoms_A": [["Mo", 3.18, -1.618, 7.692], ["P", 1.59, 0.0, 8.331], ["Mo", 3.18, 0.0, 10.232], ["P", 1.59, -1.618, 11.198], ["Mo", 3.18, -1.618, 13.086], ["P", 1.59, 0.0, 14.003], ["Mo", 3.18, 0.0, 15.869], ["P", 1.59, -1.618, 16.809], ["Mo", 3.18, -1.618, 18.68], ["P", 1.59, 0.0, 19.609], ["Mo", 3.18, 0.0, 21.429], ["P", 1.59, -1.618, 22.462]]}, "run_times": ["r²SCAN relaxation of a bulk crystal, in VASP, 2 runs (2 atoms): 23 to 80 s each on 16 vCPUs (AMD EPYC).", "r²SCAN bands of a bulk crystal, in VASP (2 atoms): 307 s on 16 vCPUs (AMD EPYC).", "PBEsol relaxation of a bulk crystal, in VASP, 2 runs (2 atoms): 12 to 25 s each on 16 vCPUs (AMD EPYC).", "PBEsol bands of a bulk crystal, in VASP (2 atoms): 85 s on 16 vCPUs (Intel Xeon).", "RPBE relaxation of a bulk crystal, in VASP, 2 runs (2 atoms): 9 to 28 s each on 16 vCPUs (AMD EPYC).", "RPBE bands of a bulk crystal, in VASP (2 atoms): 112 s on 16 vCPUs (AMD EPYC).", "PBEsol bands with spin–orbit coupling of a bulk crystal, in VASP (2 atoms): 344 s on 16 vCPUs (AMD EPYC).", "PBEsol relaxation of a film, in VASP, 2 runs (12 atoms): 425 to 2,073 s each on 16 vCPUs (AMD EPYC, Intel Xeon).", "r²SCAN relaxation of a film, in VASP (12 atoms): 1,846 s on 16 vCPUs (Intel Xeon).", "r²SCAN single point of a film, in VASP, 2 runs (12 atoms): 734 to 1,575 s each on 16 vCPUs (AMD EPYC).", "r²SCAN bands of a film, in VASP (12 atoms): 9,300 s on 16 vCPUs (AMD EPYC).", "r²SCAN single point of a bulk crystal, in VASP (2 atoms): 281 s on 16 vCPUs (Intel Xeon).", "PBEsol bands of a film, in VASP (12 atoms): 4,780 s on 16 vCPUs (AMD EPYC).", "PBEsol single point of a bulk crystal, in VASP (2 atoms): 63 s on 16 vCPUs (Intel Xeon).", "RPBE bands of a film, in VASP (12 atoms): 4,887 s on 16 vCPUs (AMD EPYC).", "RPBE single point of a bulk crystal, in VASP (2 atoms): 49 s on 16 vCPUs (Intel Xeon).", "PBEsol bands with spin–orbit coupling of a film, in VASP (12 atoms): 19,633 s on 16 vCPUs (AMD EPYC)."]}